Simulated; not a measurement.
{"formula": "Sr2Al2GeO7", "space_group": "P2_1", "property": "large polarons", "method": {"name": "r²SCAN, by Fröhlich's model and Feynman's solution of it, from the band masses, the Born charges and the vibrations at Γ", "program": "dft", "known_error": "In our tests on six simple semiconductors and halides, the electrons' coupling lay within 20% of the value that follows from measurements in five (listed by Devreese, arXiv:cond-mat/0004497) and was half of it in CuCl (whose measured phonon we took from memory), and holes, edges of d or f bands and compounds of Pb, Bi or Po weren't tested."}, "notes": ["Masses are in electron masses, at the polar phonons' energy from each band edge, and α is the Fröhlich coupling. The model leaves out short-range forces, which can trap a carrier whatever its α.", "Here k is in the reciprocal vectors of the cell that is given.", "The remaining notes are on the crystal's structure and ground state.", "The gap in r²SCAN is typically 20 to 30% too narrow, by our tests."], "values": {"electron_frohlich_coupling": 2.39, "electron_polaron_binding_meV": 139, "electron_polaron_mass_m_e": 0.73, "hole_frohlich_coupling": 9.16, "hole_polaron_binding_meV": null, "hole_polaron_mass_m_e": null, "mean_longitudinal_polar_phonon_meV": 57}, "structure": {"cell": {"a": 5.337, "b": 7.921, "c": 7.93, "beta": 90.72}, "sites": [["Sr", "2a", 0.0058, 0, 0.3988], ["Sr", "2a", 0.0176, 0.3219, 0.0749], ["Al", "2a", 0.4681, 0.5225, 0.8949], ["Al", "2a", 0.4991, 0.6673, 0.25], ["Ge", "2a", 0.4644, 0.8097, 0.6082], ["O", "2a", 0.2101, 0.0236, 0.111], ["O", "2a", 0.2135, 0.3069, 0.3924], ["O", "2a", 0.3114, 0.7452, 0.4184], ["O", "2a", 0.3182, 0.335, 0.8236], ["O", "2a", 0.3187, 0.0051, 0.6519], ["O", "2a", 0.3237, 0.5744, 0.0874], ["O", "2a", 0.3295, 0.6747, 0.7572]], "relaxed_in": "r²SCAN", "starting_structure": "a guess, made by putting other elements into another crystal's structure, and relaxing or resizing it with learned potentials"}, "ground_state": {"method": "r²SCAN", "program": "dft", "energy_above_hull_meV_per_atom": 0, "magnetic_order": "none"}, "notes_on_the_results": {"notes": ["ε∞ is 2.89 and ε₀ is 7.98, and 1/ε∞ − 1/ε₀, as a mean over directions, is 0.220. The longitudinal polar modes that screen most lie between 24 and 109 meV. One mean stands for them only roughly.", "Electrons, at Γ: the conductivity mass is 0.45, and α uses ⟨√m⟩² = 0.45. Summed over the polar modes, α is 2.39, and with a mean phonon of 57 meV the length √(ħ/2mω) is 12.3 Å. The polaron is bound by 139 meV, and its mass is 0.73.", "Holes, at the zone-boundary point k = (0.5, 0, 0): the conductivity mass is 6.9, and α uses ⟨√m⟩² = 6.5. Summed over the polar modes, α is 9.16, and with a mean phonon of 57 meV the length √(ħ/2mω) is 3.2 Å. The polaron is bound by 668 meV, and its mass is 790. With the band's anisotropy, the coupling adds to the polaron's mass, to first order, as α = 11.60 would in a round band. By direction and band, the masses run from about 2.6 to 22 or more, so one mass stands for them only roughly. The polaron's binding and mass count as no value, since so strongly coupled a carrier may well trap itself and hop, which a large polaron's model doesn't describe. Many carriers would lie further from the edge than the band was followed, so the conductivity mass and the polaron's mass are rough.", "Each band within 0.12 eV of an edge is calculated out to 0.4 Å⁻¹ from it, and interpolated smoothly between the calculated directions. The conductivity mass is from the carriers' mean squared speed in those bands, by Boltzmann's weights. Their kT is set to two fifths of the phonons' energy, so that a parabolic band's current would be carried at that energy.", "For the coupling and the range of masses, a band is taken as a parabola in each direction, which understates α and the polaron's mass where it flattens further out. Where it doesn't reach the phonons' energy, the parabola is fitted where it comes nearest to that, and is rough. In the coupling, a split-off band counts by its Boltzmann factor at 300 K, or is left out if it's over 0.04 eV away and flat in some direction. A polaron's mass is the conductivity mass times the factor that Feynman's whole solution gives for the ellipsoid that best fits its band."]}, "run_times": {"this_property": ["r²SCAN DFPT Γ-point phonons, permittivity and Born charges with their ground state (24 atoms, 24 k-points, further k-points of its own for the field's response): 58 s on 16 vCPUs (AMD EPYC).", "r²SCAN single point with band energies, 2 runs (24 atoms, 24 k-points, bands at 105 k-points): 27 to 31 s each on 16 vCPUs (AMD EPYC).", "Together these used 31 vCPU-minutes."]}}